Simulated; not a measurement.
{"formula": "La2CoGa", "space_group": "P2_1/m", "property": "magnetic moments under pressure", "method": {"name": "r²SCAN, from cells of slightly less and more volume with the shape and atoms relaxed, at 0 K", "program": "dft", "known_error": "In our tests of r²SCAN on three strongly magnetic metals, the net moment's fall with pressure was within 12% of the measured one in two of them, but three times too small in YFe₂, and in 29 crystals whose d ln m/d ln V was 1 or more, another meta-GGA found no magnetic order in half, and typically differed by a factor of two in the rest."}, "notes": ["The remaining notes are on the crystal's structure and ground state.", "r²SCAN puts the magnetic metals Cr, Fe and Co too low in energy beside many of their compounds, so one that has been made can seem unstable, most of all where that element is among its competing phases.", "A non-collinear magnetic order, of which none was calculated, may be lower.", "r²SCAN can give a metal moments that are too large, or that the real one lacks, and can choose the wrong order."], "structure": {"cell": {"a": 6.252, "b": 3.753, "c": 9.106, "beta": 107.93}, "sites": [["La", "2e", 0.2044, 0.25, 0.4113], ["La", "2e", 0.7281, 0.25, 0.9427], ["Co", "2e", 0.1167, 0.25, 0.7903], ["Ga", "2e", 0.6681, 0.25, 0.2828]], "relaxed_in": "r²SCAN", "starting_structure": "a guess, made by putting other elements into a known structure and scaling its cell"}, "values": {"log_moment_slope_with_log_volume": 1.88, "hydrostatic_bulk_modulus_GPa": 42.5}, "ground_state": {"method": "r²SCAN", "program": "dft", "energy_above_hull_meV_per_atom": 138, "magnetic_order": "antiferromagnetic"}, "notes_on_the_results": {"notes": ["With 2% less and more volume (steps of 0.02 in ln V), and the shape and atoms relaxed, in the same magnetic order, the pressure changes by +0.89 and −0.81 GPa, which is a bulk modulus of 42.5 GPa. Each 1% of volume changes a by 0.45%, b by 0.39% and c by 0.27%, and the angles too.", "The integral of the spin density's size, which is 0.62 μB per atom, changes by −3.84% when squeezed and by +3.67% when stretched, so d ln m/d ln V is 1.88."]}, "run_times": {"this_property": ["r²SCAN relaxation in a fixed cell, 7 runs (16 atoms, 216 k-points, spin-polarised): from 58 s (3 steps) to 3.6 min (4 steps) on 16 vCPUs, summing to 13 min."]}}